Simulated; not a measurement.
{"material": "amorphous Al₂Ba₂O₅ on monolayer MoS₂", "family": "amorphous insulators on monolayer channels", "design": {"channel": "MoS2", "host": "Al", "guest": "Ba", "share": 0.5, "nitrogen": 0}, "what": "one periodic stack of amorphous Al₂Ba₂O₅ and monolayer MoS₂, with two interfaces", "formula": "Al26Ba26Mo12H8O69S24", "method": "A stack is periodic, with one perfect trigonal prismatic sheet of 12 formula units between the two faces of a film of the insulator. The film was melted and quenched alone by the learned potential PET-MAD, with every mass set to 25 u, and four hydrogens on each face, which extra anions balance (two H₂O in an oxide). Restraints kept it within 21 Å, the anions apart, and each hydrogen on an anion near its face. That potential, with D3's dispersion, laid the sheet on the film and set the stack's height. Then r²SCAN+rVV10 relaxed its atoms for up to about eight steps at Γ, and r²SCAN at one other k-point lined up the sheet and the film's middle by the potentials at their atoms. The insulator's edges are medians over 6 cells of the glass alone, which PET-MAD quenched and r²SCAN relaxed. They are from PBE0 with 1/ε∞ of exact exchange, in one snapshot of PET-MAD's zero-point and 300 K vibrations. The sheet is cut from the 2H crystal, as r²SCAN+rVV10 relaxes that. Its edges are the free sheet's in HSE06, each moved as spin–orbit coupling moves r²SCAN's. The code is our DFT code, but for the crystal, the spin–orbit shifts and the glass's ε∞, which are VASP's.", "check_against_measurements": {"summary": "This method failed its check, against 20 barriers for holes by photoemission on MoS₂ and WS₂ of one or more layers. A change of insulator was 1.31 eV off (root mean square), where 0.5 was allowed and predicting no change gives 1.28. The values were 1.0 eV off, and the worst, one each of TiO₂ and ZnO, 2.5 eV. Three changes of channel on silica were 0.95 eV off, against 0.57. Six conduction edges by internal photoemission were from 0.4 eV too low to 1.4 eV too high. These figures are from before hydrogen was tethered to the anions in the melt. The channel's gap, which the barrier for electrons subtracts, is unchecked, as are the density, the permittivity and the bonds.", "properties": {}}, "caveats": ["The barriers rest on the dipoles of the film's faces, which the potential and the assumed amount of hydrogen set, and the standard errors leave that out. The potential feels no long-range field, and nothing keeps a film unpolarised. So a stack's barriers are for the film's middle, between faces whose own can differ by 2 eV. An insulator that is grown on a sheet may meet it quite differently, and its screening of the sheet's gap isn't included.", "A stack has a gap if r²SCAN gives it over 0.3 eV at its one k-point. The others are averaged in, and the mean is unsound if they are the majority.", "By our own rule, a cell is partly crystallised if its cations' strongest Bragg peak is over half a perfect crystal's. Glassy ones have 0.15 to 0.4 of it, and some lie between.", "The hybrid's gaps of these glasses can miss those of real films by about 2 eV either way. Silica's is 9.9 eV against a measured 8.9 (Afanas'ev and Stesmans, 2000).", "The quick quench leaves defects in some films, such as molecules of water, or silicon with under four anions."], "against_photoemission": "This very pair wasn't compared. In the check's Al₂O₃ on monolayer MoS₂, the insulator's conduction edge over the channel's valence edge is 0.31 eV above one group's measured value, and the barrier for holes is 0.61 eV below one group's measured value. In the check's Al₂O₃ on multilayer MoS₂, the barrier for holes is within 0.1 eV of the median of 2 series of measurements (whose values span 0.0 eV). In the check's Al₀.₅₇Hf₀.₄₃O₁.₇₂ on multilayer MoS₂, the barrier for holes is 0.18 eV below one group's measured value. In the check's Al₀.₇₁Hf₀.₂₉O₁.₆₅ on multilayer MoS₂, the barrier for holes is 0.25 eV below one group's measured value. This design may miss by another amount.", "this_stack": {"electron_barrier_ev": null, "hole_barrier_ev": null, "r2scan_gap_at_one_k_point_ev": 0.141}, "mean_of_all_stacks": {"electron_barrier_ev": null, "hole_barrier_ev": null, "percent_with_a_gap": 31.25}, "partly_crystallised": false, "strongest_bragg_peak_of_the_cations": 0.13, "closest_pair_across_without_hydrogen": {"atoms": "S–O", "angstrom": 3.08}, "hydrogens_on_no_anion": 0, "oxygens_with_two_or_more_hydrogens": 0, "quench_ps": 15.3, "structure_from_learned_potential": {"lattice_angstrom": [[11.0, 0.0, 0.0], [-5.5, 9.526, 0.0], [0.0, 0.0, 28.173]], "sites_fractional": [["Mo", 0.1659, 0.6686, 0.0448], ["S", 0.831, 0.3337, 0.9897], ["S", 0.8303, 0.3335, 0.0993], ["Mo", 0.3316, 0.0005, 0.0449], ["S", 0.9987, 0.6681, 0.9898], ["S", 0.9989, 0.6681, 0.0996], ["Mo", 0.1653, 0.1667, 0.0447], ["S", 0.8315, 0.8342, 0.9905], ["S", 0.8315, 0.8338, 0.0996], ["Mo", 0.3322, 0.5026, 0.0451], ["S", 0.9982, 0.1685, 0.9898], ["S", 0.999, 0.169, 0.0993], ["Mo", 0.4976, 0.8343, 0.045], ["S", 0.1653, 0.5019, 0.9898], ["S", 0.1648, 0.5019, 0.1], ["Mo", 0.4994, 0.3331, 0.0449], ["S", 0.1651, 0.0005, 0.9897], ["S", 0.165, 0.001, 0.1], ["Mo", 0.6636, 0.6667, 0.0451], ["S", 0.3335, 0.3355, 0.9904], ["S", 0.3327, 0.3349, 0.0993], ["Mo", 0.8303, 0.0009, 0.0449], ["S", 0.4983, 0.6687, 0.9901], ["S", 0.4982, 0.6685, 0.1004], ["Mo", 0.6629, 0.1655, 0.0448], ["S", 0.332, 0.8345, 0.9896], ["S", 0.3314, 0.8346, 0.1001], ["Mo", 0.8313, 0.5011, 0.0447], ["S", 0.4981, 0.1669, 0.9894], ["S", 0.4977, 0.1668, 0.1002], ["Mo", 0.9995, 0.8349, 0.0449], ["S", 0.6644, 0.5001, 0.99], ["S", 0.6647, 0.5005, 0.0999], ["Mo", 0.9986, 0.3354, 0.0447], ["S", 0.664, 0.0001, 0.9896], ["S", 0.6636, 0.0, 0.1002], ["O", 0.8367, 0.6021, 0.5261], ["O", 0.6548, 0.6635, 0.896], ["Ba", 0.8146, 0.5547, 0.865], ["Ba", 0.4016, 0.8752, 0.5303], ["O", 0.2652, 0.3703, 0.645], ["O", 0.6676, 0.9475, 0.2691], ["O", 0.7927, 0.3146, 0.5278], ["Ba", 0.609, 0.8767, 0.4172], ["Ba", 0.4512, 0.2297, 0.4461], ["O", 0.2328, 0.5927, 0.6859], ["O", 0.9137, 0.658, 0.3022], ["Ba", 0.5656, 0.1456, 0.831], ["Al", 0.9256, 0.3191, 0.8136], ["O", 0.277, 0.338, 0.4603], ["O", 0.5795, 0.3271, 0.7597], ["Ba", 0.7562, 0.624, 0.3915], ["Al", 0.6126, 0.3034, 0.7004], ["O", 0.3055, 0.044, 0.8692], ["Ba", 0.308, 0.6849, 0.7719], ["O", 0.2626, 0.8049, 0.4321], ["O", 0.8076, 0.336, 0.8499], ["Al", 0.7063, 0.105, 0.2432], ["Al", 0.9058, 0.4274, 0.427], ["Al", 0.0817, 0.2124, 0.6194], ["O", 0.7791, 0.7752, 0.2589], ["O", 0.1469, 0.2115, 0.563], ["Ba", 0.2964, 0.0113, 0.6855], ["Al", 0.7002, 0.0799, 0.732], ["Ba", 0.3723, 0.7823, 0.2786], ["O", 0.7721, 0.5257, 0.2162], ["Al", 0.3021, 0.9003, 0.376], ["O", 0.5588, 0.3694, 0.5251], ["Ba", 0.0321, 0.315, 0.334], ["O", 0.753, 0.9878, 0.6941], ["Al", 0.47, 0.5096, 0.3231], ["O", 0.2128, 0.2166, 0.2043], ["O", 0.2056, 0.8338, 0.7475], ["Al", 0.892, 0.9788, 0.6659], ["Al", 0.7333, 0.4291, 0.5081], ["O", 0.4995, 0.4402, 0.8333], ["Al", 0.4323, 0.433, 0.6716], ["O", 0.518, 0.6866, 0.3135], ["Ba", 0.0901, 0.9243, 0.8007], ["O", 0.0557, 0.5439, 0.4601], ["O", 0.9906, 0.82, 0.4528], ["Ba", 0.7886, 0.6299, 0.6152], ["O", 0.887, 0.6704, 0.7899], ["O", 0.8775, 0.2562, 0.4363], ["Al", 0.6508, 0.8929, 0.8139], ["Ba", 0.7079, 0.6937, 0.744], ["O", 0.2746, 0.2083, 0.7854], ["O", 0.8846, 0.0541, 0.6096], ["Ba", 0.2328, 0.2457, 0.8754], ["O", 0.8305, 0.0865, 0.5149], ["O", 0.8246, 0.9298, 0.8005], ["Al", 0.1724, 0.8982, 0.4521], ["O", 0.3668, 0.6303, 0.4609], ["Al", 0.7589, 0.1774, 0.4855], ["O", 0.5759, 0.954, 0.7722], ["Al", 0.508, 0.5889, 0.8579], ["Al", 0.2069, 0.4957, 0.6345], ["Ba", 0.3641, 0.1842, 0.5757], ["Ba", 0.4973, 0.582, 0.5336], ["O", 0.3254, 0.1328, 0.2829], ["O", 0.4681, 0.9701, 0.3542], ["O", 0.6014, 0.1361, 0.6976], ["Ba", 0.5904, 0.236, 0.3222], ["O", 0.2239, 0.5158, 0.3875], ["Ba", 0.0851, 0.4082, 0.5282], ["O", 0.6165, 0.8484, 0.5671], ["O", 0.9798, 0.9962, 0.8872], ["Al", 0.2383, 0.229, 0.2665], ["O", 0.5273, 0.0732, 0.2336], ["O", 0.063, 0.1282, 0.2837], ["O", 0.6993, 0.7165, 0.4671], ["Al", 0.4423, 0.3553, 0.777], ["Al", 0.8777, 0.0451, 0.8511], ["O", 0.2599, 0.011, 0.4988], ["Al", 0.339, 0.4806, 0.4224], ["O", 0.7891, 0.2515, 0.281], ["O", 0.8807, 0.8186, 0.6757], ["Al", 0.2173, 0.6253, 0.4319], ["O", 0.5345, 0.7139, 0.8155], ["Ba", 0.0593, 0.102, 0.4817], ["O", 0.9989, 0.2179, 0.8375], ["O", 0.7825, 0.871, 0.3547], ["O", 0.836, 0.2233, 0.7612], ["Al", 0.0334, 0.6104, 0.3228], ["O", 0.3429, 0.5253, 0.8854], ["O", 0.4684, 0.2923, 0.667], ["Ba", 0.4928, 0.8018, 0.6464], ["Al", 0.7647, 0.6118, 0.2686], ["O", 0.4708, 0.4833, 0.3859], ["O", 0.7653, 0.4259, 0.6708], ["Al", 0.7964, 0.9562, 0.5575], ["O", 0.9366, 0.4905, 0.3687], ["O", 0.0329, 0.3489, 0.6228], ["O", 0.7448, 0.4181, 0.4448], ["O", 0.4115, 0.9865, 0.6082], ["O", 0.6191, 0.4977, 0.3043], ["O", 0.7027, 0.998, 0.8651], ["O", 0.8174, 0.1536, 0.1946], ["O", 0.2828, 0.5966, 0.5831], ["O", 0.1004, 0.5419, 0.2813], ["O", 0.2357, 0.0056, 0.3992], ["O", 0.4244, 0.4632, 0.7337], ["Ba", 0.1248, 0.2947, 0.7386], ["Al", 0.6908, 0.8249, 0.3005], ["O", 0.8895, 0.8723, 0.5419], ["Ba", 0.9433, 0.4199, 0.2121], ["O", 0.1783, 0.777, 0.3377], ["Ba", 0.7527, 0.2096, 0.6168], ["O", 0.0699, 0.1125, 0.6718], ["Ba", 0.9795, 0.5705, 0.7266], ["Al", 0.8541, 0.751, 0.4968], ["O", 0.0705, 0.4708, 0.7905], ["O", 0.5842, 0.0678, 0.4703], ["O", 0.3146, 0.3872, 0.2961], ["O", 0.5529, 0.5885, 0.6436], ["Ba", 0.9277, 0.0098, 0.206], ["Ba", 0.033, 0.9258, 0.3316], ["H", 0.3572, 0.0973, 0.2574], ["H", 0.7142, 0.5192, 0.1897], ["H", 0.2835, 0.2661, 0.1808], ["H", 0.5174, 0.1069, 0.2031], ["H", 0.6804, 0.7544, 0.9086], ["H", 0.9421, 0.9442, 0.916], ["H", 0.3245, 0.5772, 0.9088], ["H", 0.2909, 0.9948, 0.8987]]}, "structure_after_r2scan": {"lattice_angstrom": [[11.0, 0.0, 0.0], [-5.5, 9.526, 0.0], [0.0, 0.0, 28.173]], "sites_fractional": [["Mo", 0.1585, 0.6692, 0.0443], ["S", 0.8248, 0.3348, 0.9888], ["S", 0.8243, 0.3352, 0.0997], ["Mo", 0.3251, 0.0022, 0.0446], ["S", 0.9917, 0.669, 0.9886], ["S", 0.9918, 0.6687, 0.0997], ["Mo", 0.1581, 0.1686, 0.0442], ["S", 0.8243, 0.8354, 0.9896], ["S", 0.8245, 0.8347, 0.0995], ["Mo", 0.3256, 0.5034, 0.0444], ["S", 0.9913, 0.1697, 0.9889], ["S", 0.9924, 0.1698, 0.0997], ["Mo", 0.4929, 0.8364, 0.0445], ["S", 0.1585, 0.5025, 0.989], ["S", 0.1588, 0.5031, 0.0999], ["Mo", 0.4928, 0.335, 0.0443], ["S", 0.1591, 0.0024, 0.9889], ["S", 0.1581, 0.0024, 0.1], ["Mo", 0.6572, 0.6678, 0.0443], ["S", 0.3262, 0.3364, 0.9894], ["S", 0.3261, 0.3362, 0.0991], ["Mo", 0.8246, 0.0031, 0.0445], ["S", 0.4919, 0.6697, 0.989], ["S", 0.4919, 0.6692, 0.1], ["Mo", 0.6587, 0.168, 0.0447], ["S", 0.3257, 0.8361, 0.989], ["S", 0.3254, 0.8356, 0.0999], ["Mo", 0.825, 0.5019, 0.0442], ["S", 0.4922, 0.168, 0.9889], ["S", 0.492, 0.1685, 0.1001], ["Mo", 0.9923, 0.8359, 0.0443], ["S", 0.6583, 0.5017, 0.9887], ["S", 0.6582, 0.5015, 0.0996], ["Mo", 0.9916, 0.3359, 0.0445], ["S", 0.6588, 0.0025, 0.9887], ["S", 0.6587, 0.0024, 0.1005], ["O", 0.8333, 0.6054, 0.5255], ["O", 0.6578, 0.6658, 0.8971], ["Ba", 0.8028, 0.5425, 0.8578], ["Ba", 0.4002, 0.876, 0.53], ["O", 0.2766, 0.3752, 0.6458], ["O", 0.6735, 0.9484, 0.2657], ["O", 0.796, 0.3214, 0.527], ["Ba", 0.6067, 0.8763, 0.4172], ["Ba", 0.4482, 0.2359, 0.4455], ["O", 0.2379, 0.5903, 0.6883], ["O", 0.9163, 0.6532, 0.2984], ["Ba", 0.5631, 0.1368, 0.8301], ["Al", 0.9306, 0.3168, 0.8145], ["O", 0.2721, 0.3362, 0.4584], ["O", 0.5796, 0.3101, 0.7601], ["Ba", 0.7568, 0.6269, 0.3923], ["Al", 0.6125, 0.2898, 0.6999], ["O", 0.3002, 0.0276, 0.8694], ["Ba", 0.3115, 0.695, 0.7716], ["O", 0.2645, 0.8078, 0.4324], ["O", 0.8061, 0.3257, 0.8501], ["Al", 0.7032, 0.1052, 0.2418], ["Al", 0.9053, 0.4274, 0.4268], ["Al", 0.0896, 0.2172, 0.6206], ["O", 0.7807, 0.7751, 0.2587], ["O", 0.1536, 0.2138, 0.5643], ["Ba", 0.259, 0.0024, 0.6808], ["Al", 0.7124, 0.0767, 0.7324], ["Ba", 0.3717, 0.7822, 0.2791], ["O", 0.7619, 0.5229, 0.2147], ["Al", 0.3022, 0.9003, 0.3757], ["O", 0.5588, 0.3732, 0.5234], ["Ba", 0.038, 0.3169, 0.3355], ["O", 0.7594, 0.9715, 0.6982], ["Al", 0.4706, 0.5113, 0.3237], ["O", 0.2195, 0.2166, 0.2048], ["O", 0.2072, 0.8383, 0.746], ["Al", 0.9035, 0.9811, 0.6674], ["Al", 0.7332, 0.4326, 0.5069], ["O", 0.512, 0.4371, 0.8339], ["Al", 0.4441, 0.4319, 0.6715], ["O", 0.5186, 0.6871, 0.3114], ["Ba", 0.0842, 0.9198, 0.7985], ["O", 0.0545, 0.5447, 0.4599], ["O", 0.9919, 0.8255, 0.4537], ["Ba", 0.8052, 0.6325, 0.6158], ["O", 0.8844, 0.6667, 0.7856], ["O", 0.8786, 0.2568, 0.4363], ["Al", 0.6529, 0.8867, 0.8159], ["Ba", 0.7089, 0.7013, 0.7384], ["O", 0.28, 0.2107, 0.7867], ["O", 0.8927, 0.0586, 0.6123], ["Ba", 0.2353, 0.2349, 0.8737], ["O", 0.8402, 0.0991, 0.519], ["O", 0.8271, 0.9241, 0.8042], ["Al", 0.1738, 0.9017, 0.4518], ["O", 0.3619, 0.6283, 0.464], ["Al", 0.7631, 0.1801, 0.4865], ["O", 0.5856, 0.9546, 0.7738], ["Al", 0.5114, 0.5829, 0.8579], ["Al", 0.2184, 0.5004, 0.6355], ["Ba", 0.3709, 0.189, 0.5754], ["Ba", 0.5086, 0.5943, 0.5378], ["O", 0.3245, 0.1306, 0.2853], ["O", 0.4673, 0.9673, 0.3529], ["O", 0.6164, 0.1296, 0.6953], ["Ba", 0.5944, 0.2371, 0.3249], ["O", 0.2301, 0.5247, 0.3873], ["Ba", 0.0969, 0.4133, 0.5278], ["O", 0.6196, 0.8637, 0.5704], ["O", 0.9817, 0.9977, 0.8916], ["Al", 0.2396, 0.2274, 0.2677], ["O", 0.5237, 0.0706, 0.2338], ["O", 0.0624, 0.1275, 0.2831], ["O", 0.6998, 0.7234, 0.4667], ["Al", 0.4509, 0.3515, 0.7769], ["Al", 0.8789, 0.0424, 0.8537], ["O", 0.2621, 0.0153, 0.4981], ["Al", 0.3407, 0.4851, 0.4233], ["O", 0.7881, 0.2507, 0.2797], ["O", 0.9104, 0.8278, 0.6755], ["Al", 0.2172, 0.6278, 0.4328], ["O", 0.5315, 0.7085, 0.817], ["Ba", 0.0608, 0.1019, 0.4837], ["O", 0.0014, 0.2152, 0.8405], ["O", 0.7822, 0.8716, 0.3537], ["O", 0.8496, 0.2221, 0.7607], ["Al", 0.0339, 0.6081, 0.3227], ["O", 0.3487, 0.5111, 0.8881], ["O", 0.4682, 0.2824, 0.6675], ["Ba", 0.4902, 0.8212, 0.6484], ["Al", 0.7628, 0.6103, 0.2685], ["O", 0.4741, 0.4911, 0.3867], ["O", 0.765, 0.4195, 0.6711], ["Al", 0.7998, 0.9634, 0.5602], ["O", 0.9355, 0.4872, 0.3679], ["O", 0.0435, 0.3553, 0.6235], ["O", 0.7444, 0.4199, 0.4436], ["O", 0.3929, 0.9763, 0.6093], ["O", 0.6196, 0.4981, 0.3051], ["O", 0.702, 0.9872, 0.8685], ["O", 0.8123, 0.1559, 0.1918], ["O", 0.2925, 0.6036, 0.5847], ["O", 0.1019, 0.5391, 0.2814], ["O", 0.2357, 0.0063, 0.3983], ["O", 0.4392, 0.4627, 0.7339], ["Ba", 0.141, 0.3104, 0.7387], ["Al", 0.6915, 0.8258, 0.2996], ["O", 0.8845, 0.8723, 0.5434], ["Ba", 0.937, 0.4233, 0.2146], ["O", 0.1763, 0.7753, 0.338], ["Ba", 0.7672, 0.2193, 0.6148], ["O", 0.0789, 0.1209, 0.6742], ["Ba", 0.9815, 0.565, 0.7252], ["Al", 0.8531, 0.7557, 0.497], ["O", 0.0741, 0.4751, 0.7941], ["O", 0.5888, 0.0665, 0.4718], ["O", 0.315, 0.3852, 0.2975], ["O", 0.5687, 0.5879, 0.6445], ["Ba", 0.9232, 0.0097, 0.2085], ["Ba", 0.0329, 0.9236, 0.3316], ["H", 0.3558, 0.0924, 0.2604], ["H", 0.6884, 0.5033, 0.1924], ["H", 0.2921, 0.2761, 0.1832], ["H", 0.5103, 0.1081, 0.2046], ["H", 0.6845, 0.7634, 0.901], ["H", 0.934, 0.9119, 0.9094], ["H", 0.305, 0.5649, 0.8962], ["H", 0.283, 0.9741, 0.8982]]}, "definitions": "The barrier for holes is the channel's valence edge less the insulator's, and that for electrons is the insulator's conduction edge less the channel's. By our own rule, the glass's valence edge passes over one filled level for every 20 anions, which in oxides usually puts it 0.2 to 0.7 eV under the highest, and with nitrogen can put it further. Its conduction edge passes over up to as many empty levels that are spread over fewer than ten atoms.", "notes_on_the_results": {"why_null": "Most of this design's stacks have no gap, so charge can cross their interfaces and pin the line-up. The mean barriers are left null, as are those of each stack with no gap."}, "run_times": ["r²SCAN and HSE06 on the channel in our DFT code, 2 runs (3 to 12 atoms): 8 to 30 s each on 16 vCPUs (AMD EPYC, Intel Xeon).", "melt, quench and vibrations of the glass with PET-MAD, 6 runs (108 atoms): 2,791 to 3,076 s each on 4 vCPUs (AMD EPYC).", "r²SCAN relaxation of the glass in our DFT code, 6 runs (108 atoms): 156 to 1,293 s each on 16 vCPUs (AMD EPYC, Intel Xeon).", "levels of the glass in our DFT code, once with HSE06 and twice with dielectric-dependent PBE0, 6 runs (108 atoms): 213 to 535 s each on 16 vCPUs (AMD EPYC, Intel Xeon).", "melt and quench of the film with PET-MAD, 16 runs (129 atoms): 1,445 to 2,740 s each on 4 vCPUs (AMD EPYC, Intel Xeon).", "relaxation of the sheet on the film with PET-MAD and D3, 16 runs (165 atoms): 342 to 574 s each on 4 vCPUs (AMD EPYC).", "r²SCAN+rVV10 relaxation of the stack in our DFT code, 16 runs (165 atoms): 87 to 425 s each on 16 vCPUs (AMD EPYC, Intel Xeon)."]}